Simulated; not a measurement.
{"formula": "AsS2", "space_group": "P2_1", "property": "electric field gradients and quadrupole couplings", "method": {"name": "r²SCAN+rVV10", "program": "our DFT code", "known_error": "In our tests on 74 crystals, 83 quadrupole couplings of various elements lay typically 10% from the measured ones, and within 25% four times in five, though small ones can be far off."}, "notes": ["The gradients are for atoms at rest. Vzz is the tensor's principal value of largest size. A coupling is the size of eQVzz/h, for the isotope's tabulated quadrupole moment Q (Stone, IAEA, INDC(NDS)-0833, 2021). A site's number counts its element's sites in the structure's order.", "The remaining notes are on the crystal's structure and ground state.", "The gap in r²SCAN+rVV10 is typically 20 to 30% too narrow, by our tests."], "caution": "Some of these results are doubtful; see the notes after them.", "values": {"sites": {"As1": {"Vzz_1e21_V_per_m2": -17.0, "asymmetry": 0.25, "Vzz_axis": "at 47° to its shortest bond (to S)", "isotope": "75As", "quadrupole_coupling_size_MHz": 128, "highest_NQR_line_MHz": 64.6}, "As2": {"Vzz_1e21_V_per_m2": -16.9, "asymmetry": 0.07, "Vzz_axis": "at 51° to its shortest bond (to S)", "isotope": "75As", "quadrupole_coupling_size_MHz": 127, "highest_NQR_line_MHz": 63.6}, "As3": {"Vzz_1e21_V_per_m2": -17.5, "asymmetry": 0.1, "Vzz_axis": "at 45° to its shortest bond (to S)", "isotope": "75As", "quadrupole_coupling_size_MHz": 132, "highest_NQR_line_MHz": 66.0}, "As4": {"Vzz_1e21_V_per_m2": -17.3, "asymmetry": 0.23, "Vzz_axis": "at 48° to its shortest bond (to S)", "isotope": "75As", "quadrupole_coupling_size_MHz": 130, "highest_NQR_line_MHz": 65.6}, "S1": {"Vzz_1e21_V_per_m2": -17.2, "asymmetry": 0.66, "isotope": "33S", "quadrupole_coupling_size_MHz": 28.8, "highest_NQR_line_MHz": 15.4}, "S2": {"Vzz_1e21_V_per_m2": -16.9, "asymmetry": 0.46, "isotope": "33S", "quadrupole_coupling_size_MHz": 28.4, "highest_NQR_line_MHz": 14.7}, "S3": {"Vzz_1e21_V_per_m2": -21.9, "asymmetry": 0.83, "isotope": "33S", "quadrupole_coupling_size_MHz": 36.8, "highest_NQR_line_MHz": 20.4}, "S4": {"Vzz_1e21_V_per_m2": -22.5, "asymmetry": 0.88, "isotope": "33S", "quadrupole_coupling_size_MHz": 37.7, "highest_NQR_line_MHz": 21.2}, "S5": {"Vzz_1e21_V_per_m2": -17.7, "asymmetry": 0.48, "isotope": "33S", "quadrupole_coupling_size_MHz": 29.7, "highest_NQR_line_MHz": 15.4}, "S6": {"Vzz_1e21_V_per_m2": -17.2, "asymmetry": 0.61, "isotope": "33S", "quadrupole_coupling_size_MHz": 28.9, "highest_NQR_line_MHz": 15.3}, "S7": {"Vzz_1e21_V_per_m2": -22.9, "asymmetry": 0.85, "isotope": "33S", "quadrupole_coupling_size_MHz": 38.5, "highest_NQR_line_MHz": 21.4}, "S8": {"Vzz_1e21_V_per_m2": -21.3, "asymmetry": 0.84, "isotope": "33S", "quadrupole_coupling_size_MHz": 35.7, "highest_NQR_line_MHz": 19.9}}}, "structure": {"cell": {"a": 7.154, "b": 10.007, "c": 7.923, "beta": 106.17}, "sites": [["As", "2a", 0.0354, 0, 0.3759], ["As", "2a", 0.1107, 0.5092, 0.1562], ["As", "2a", 0.2676, 0.2839, 0.9375], ["As", "2a", 0.4055, 0.2906, 0.4684], ["S", "2a", 0.051, 0.2848, 0.6595], ["S", "2a", 0.0532, 0.2877, 0.1117], ["S", "2a", 0.237, 0.9742, 0.6591], ["S", "2a", 0.2692, 0.0007, 0.2194], ["S", "2a", 0.3186, 0.5055, 0.9783], ["S", "2a", 0.3191, 0.5065, 0.4359], ["S", "2a", 0.3616, 0.7884, 0.6858], ["S", "2a", 0.3956, 0.8155, 0.2457]], "relaxed_in": "r²SCAN+rVV10", "starting_structure": "a calculated one from the Materials Project"}, "ground_state": {"method": "r²SCAN+rVV10", "program": "our DFT code", "energy_above_hull_meV_per_atom": 19, "magnetic_order": "none"}, "notes_on_the_results": {"notes": ["By Löwdin's projections, As1's p orbital along the axis of Vzz holds 1.09 electrons, and the two across it 0.82 each on average; As3's p orbital along the axis of Vzz holds 1.08 electrons, and the two across it 0.80 each on average; As4's p orbital along the axis of Vzz holds 1.11 electrons, and the two across it 0.82 each on average. These counts move charge from anions to cations, so they compare only between sites with like neighbours, and to about 0.03 electron. They can explain a change of tens of percent in a gradient, but no smaller one.", "Where the asymmetry is near 1, Vzz's sign and axis say little.", "The remaining notes are on the crystal's structure and ground state.", "Only estimates put some other structures of this formula higher, so one may still be lower. They rest partly on a stored DFT result in ABINIT's r²SCAN, shifted by a fit to the scale of our DFT code's r²SCAN+rVV10, and partly on a structure that a learned potential relaxed, and DFT didn't."]}, "run_times": {"this_property": ["Our DFT code, r²SCAN+rVV10 single point with electric field gradients (24 atoms, 72 k-points): 27 s on 16 vCPUs (Intel Xeon).", "Our DFT code, r²SCAN+rVV10 single point (24 atoms, 72 k-points): 19 s on 16 vCPUs (AMD EPYC).", "Together these used 12 vCPU-minutes."]}}